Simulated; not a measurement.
{"formula": "NdMn2O5", "space_group": "Pbam", "property": "altermagnetism and spin splitting", "method": {"name": "r²SCAN+U (U = 1.7 eV on Mn)", "program": "our DFT code", "known_error": "Its classing of a given order agreed with a second analysis for all 137 antiferromagnets in our tests, so it is as sure as the calculated order and structure."}, "notes": ["These values belong to the calculated collinear order, which may well not be the real one, and another order would have others.", "The class leaves out the moments of the 4f electrons that are held in the core, and so holds only while those have no order of their own.", "The remaining notes are on the crystal's structure and ground state.", "Nd is calculated as trivalent, with its 4f electrons held in the core, so their moment and levels are left out. Its PAW file is pslibrary's, regenerated with an added f projector that was set by agreement with VASP.", "In our tests on oxides, the gap in r²SCAN with a U missed measured ones by 0.5 eV on average, and was about as often too wide as too narrow.", "r²SCAN+U can choose the wrong magnetic order, or give one to a crystal that really has none."], "values": {"is_altermagnet_without_4f_moments": false, "largest_spin_moment_within_a_sphere_without_4f_moments_μB": 3.28, "best_other_order_less_best_altermagnet_meV_per_magnetic_atom": -3.5}, "structure": {"cell": {"a": 7.518, "b": 8.65, "c": 5.728}, "sites": [["Nd", "4g", 0.1414, 0.3275, 0], ["Mn", "4e", 0, 0, 0.2577], ["Mn", "4h", 0.0888, 0.6492, 0.5], ["O", "4f", 0, 0.5, 0.2781], ["O", "4g", 0.1566, 0.0515, 0], ["O", "4h", 0.1515, 0.0626, 0.5], ["O", "8i", 0.0977, 0.7943, 0.2494]], "relaxed_in": "r²SCAN+U (U = 1.7 eV on Mn)", "starting_structure": "a measured one from the Crystallography Open Database"}, "ground_state": {"method": "r²SCAN+U", "program": "our DFT code", "energy_above_hull_meV_per_atom": 0, "magnetic_order_without_4f_moments": "antiferromagnetic"}, "notes_on_the_results": {"notes": ["In the calculated order, spins are parallel out to 2.78 Å, and opposed in all of the Mn2–Mn2 pairs at 2.91 Å and in none of the Mn1–Mn1 pairs at 2.95 Å. An element's sites are numbered as they come in the structure. The real crystal's pattern can be another.", "It isn't an altermagnet, since a translation takes one spin's atoms to the other's, which makes the two spins' bands the same at every k-point. Of the orders that were searched, the best altermagnet lies 3.5 meV per Mn higher. That compares the best order of each sort on the structure and k-points of the search's rougher runs, and so leaves out what each gains by relaxing."]}}